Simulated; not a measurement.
{"formula": "Cu2CrTi3(PO4)6", "space_group": "R3", "property": "magnetic ground state among collinear orders", "method": {"name": "r²SCAN+U (U = 1 eV on Cr and 1.4 eV on Ti)", "program": "dft", "known_error": "On oxides and halides with a U in our tests, it told rightly whether a magnet has a net moment or is an antiferromagnet in 158 of 184, missed measured ordered moments by 0.3 μB on average, and gave an order to 10 of 11 that really have none. Its competing phases and elements may have used any of our builds. Put on one zero, their energies agreed within 0.13 meV per atom in nine of ten, but about one magnetic run in fifty ended in another state."}, "notes": ["The moments are spins alone, and a site's is that within a sphere whose radius is about 0.4 of its atom's shortest bond.", "A label such as Cu1 counts that element's sites, in the structure's order.", "The polarisation is averaged over about 0.1 eV.", "r²SCAN binds monovalent Cu in oxides too weakly against divalent Cu and the metal, by about 0.1 eV for each Cu atom in our test against measurement. So it makes Cu₂O unstable against CuO and Cu, though the real one is stable."], "caution": "Some of these results are doubtful; see the notes after them.", "values": {"magnetic_order": "ferrimagnetic", "kind_of_order_is_decided_in_this_method": false, "net_moment_μB_per_formula_unit": 2.0, "magnetisation_T": 0.053, "site_moments_μB": {"Cu1": -0.4, "Cu2": -0.45, "Cr": 2.39}, "spin_polarisation_at_fermi_level_percent": 100, "whole_band_gap_of_the_insulating_spin_eV": 2.15, "list_of_orders": [{"order": "the ground state's order (spins opposed in all of the Cr–Cu2 pairs at 2.90 Å, all of the Cr–Cu1 pairs at 4.92 Å, all at 4.97 Å and all at 5.00 Å)", "energy_meV_per_magnetic_atom": -1.0}, {"order": "spins opposed in all of the Cr–Cu2 pairs at 2.90 Å, all of the Cr–Cu1 pairs at 4.92 Å, all at 4.97 Å and none at 5.00 Å", "energy_meV_per_magnetic_atom": -0.4}, {"order": "spins opposed in all of the Cr–Cu2 pairs at 2.90 Å, none of the Cr–Cu1 pairs at 4.92 Å, none at 4.97 Å and all at 5.00 Å", "energy_meV_per_magnetic_atom": -0.3}, {"order": "parallel spins", "energy_meV_per_magnetic_atom": 0}]}, "structure": {"cell": {"a": 8.537, "c": 20.772}, "sites": [["Cu", "3a", 0, 0, -0.0003], ["Cu", "3a", 0, 0, 0.4999], ["Cr", "3a", 0, 0, 0.6393], ["Ti", "3a", 0, 0, 0.1419], ["Ti", "3a", 0, 0, 0.3572], ["Ti", "3a", 0, 0, 0.856], ["P", "9b", 0.0008, 0.2935, 0.2494], ["P", "9b", 0.0003, 0.7101, 0.7477], ["O", "9b", 0.0008, 0.19, 0.3096], ["O", "9b", 0.002, 0.813, 0.8087], ["O", "9b", 0.0062, 0.8092, 0.6873], ["O", "9b", 0.0207, 0.1851, 0.9208], ["O", "9b", 0.0261, 0.8381, 0.4203], ["O", "9b", 0.1481, 0.4749, 0.8563], ["O", "9b", 0.165, 0.681, 0.7461], ["O", "9b", 0.1703, 0.4794, 0.2429]], "relaxed_in": "r²SCAN+U (U = 1 eV on Cr and 1.4 eV on Ti)", "starting_structure": "a calculated one from the Alexandria database"}, "ground_state": {"method": "r²SCAN+U", "program": "dft", "energy_above_hull_meV_per_atom": 13}, "notes_on_the_results": {"notes": ["By their coarse meshes of k-points, the list's energies can be several meV off.", "The magnetic order is undecided, since the lowest states are too close to rank with confidence. One of them has opposed spins and no net moment, and the values are for another. Spins are opposed in all of the Cr–Cu2 pairs at 2.90 Å.", "This is the lowest state found from 33 collinear starts. The list's distances and energies, per Cu or Cr atom, are from rougher runs with fewer k-points, on one structure close to the final one. With the two compared states relaxed and with the full k-points, this state lies 0.9 meV per Cu or Cr atom below parallel spins. The list leaves out further states, from −0.3 up.", "The starting structure's symmetry leaves electrons in a partly filled degenerate level, so strains that split it were tried too, and led to this state. Parallel spins weren't found with the same distortion, so the small difference between the two may hold more than a coupling of the spins.", "A distortion to a lower symmetry strains the crystal by up to 1.4% and shifts atoms by up to 0.09 Å, which is averaged out in the structure that is given. Before that averaging, Cu1 has 6 O at 2.12 to 2.37 Å; Cu2 has 6 O at 2.11 to 2.32 Å; Cr has 6 O at 1.93 to 2.02 Å.", "The electrons with a U may settle in several states, and this is the lowest that a search found in this cell.", "The ground state's Fermi level lies less than 0.1 eV above a gap of about 0.4 eV, with 1 electron between them for every 36 atoms, and less than 0.1 eV below a gap of about 1.3 eV, with 1 hole between them for every 36 atoms. It is a half-metal, with its gap in the minority spin.", "The crystal comes out as a metal with its U, which suits insulators: a U favours moments, and an order of charges or orbitals that would open a gap can be missed."]}}